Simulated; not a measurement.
{"formula": "LiTbSe2", "space_group": "R-3m", "property": "point defect", "of": {"defect": "Li on Tb's site"}, "method": {"name": "HSE06 supercell at one k-point, with the atoms held where r²SCAN left them after a search in PBEsol, and corrected for its size", "program": "VASP 6.6.1, with our DFT code for the band gap and the permittivities, and pydefect 0.10.1 for the correction"}, "notes": ["Charges from 0 to −2 were calculated, in a supercell of 48 atoms whose images lie 10.7 Å apart. There, at one mean-value k-point, away from Γ, VASP relaxed nine defect structures with PBEsol, and then, with r²SCAN, the best at each charge that the defect held. A relaxation stops, often at its first step in the second functional, once it is predicted to gain under 4 meV more in the first or 8 meV in the second, and that gain is counted. One that runs out of steps may have up to 50 meV left. The size correction (after Kumagai and Oba) uses a static permittivity of 17 to 21 by axis.", "This Li has no valence electron left to give once the defect's charge is −2, so at 0 the further holes are on the host's atoms. Only the nearest neighbours are listed, so longer bonds may be left out.", "The remaining notes are on the crystal's structure and ground state.", "Tb is calculated as trivalent, with its 4f electrons held in the core, so their moment and levels are left out. Its PAW file is pslibrary's, regenerated with an added f projector that was set by agreement with VASP.", "The gap in r²SCAN is typically 20 to 30% too narrow, by our tests."], "caution": "Some of these results are doubtful; see the notes after them.", "structure": {"cell": {"a": 4.074, "c": 19.484}, "sites": [["Li", "3a", 0, 0, 0], ["Tb", "3b", 0, 0, 0.5], ["Se", "6c", 0, 0, 0.2507]], "relaxed_in": "r²SCAN", "starting_structure": "a calculated one from the Materials Project"}, "values": {"host_band_gap_eV": 2.31, "stable_charges": [0, -2], "further_charges_may_be_stable": true, "transition_levels": [{"charges": "0/-2", "above_valence_band_eV": 0.53, "below_conduction_band_eV": 1.77}]}, "ground_state": {"method": "r²SCAN", "program": "our DFT code", "energy_above_hull_meV_per_atom": 0, "magnetic_order_without_4f_moments": "none"}, "notes_on_the_results": {"notes": ["VASP then ran HSE06 on three of the defect's structures and on the perfect cell, with the atoms held. Those are the states that were stable in r²SCAN or might become so, and the hybrid hasn't tested any other charge. The valence-band top is the perfect cell's highest level, moved by r²SCAN's step from its k-point to the true top, and the gap of 2.3 eV is HSE06's by our DFT code. The 4f electrons of Tb are held in the core, so any band edge, level or trapping that they would bring is left out.", "As the Fermi level rises through the gap, the defect's charge goes from 0 to −2. (0/−2) lies 0.53 eV above the valence-band top and 1.77 eV below the conduction-band bottom. It takes more than one electron at once (negative U), and there the charge −1 lies 0.42 eV higher by a hydrogen-like estimate. No positive state was found to be stable in the gap.", "Counting from the valence-band top, the study from r²SCAN's energies, in the same gap, has (0/−2) at 0.41 eV.", "At a charge of −2, it has 6 Se at 2.88 to 2.91 Å, where Tb had 6 Se at 2.87 Å. At a charge of 0, it has 6 Se at 2.58 to 3.08 Å, where Tb had 6 Se at 2.87 Å, and lies 0.6 Å off the site, and 2 Se atoms have moved 0.8 Å towards the defect's site, and two Se have formed a bond of 2.44 Å.", "At a charge of −1, HSE06 leaves a force of 0.8 eV/Å, net of any in the perfect cell, on an atom of a localised state that misses being stable by 0.43 eV, so that state might gain up to some tenths of an eV by relaxing.", "No run was made at a positive charge, since the search stops where PBEsol shows no level of the defect's own for more holes, so such a state isn't ruled out.", "The remaining notes are on the crystal's structure and ground state.", "Learned potentials relaxed some other structures of this formula and put them higher, and DFT didn't calculate them, so one may still be lower."], "on_the_method": {"known_error": "This sort of defect wasn't checked systematically, but donors' levels deeper than 0.1 eV were 0.3 eV from measured ones on average, and anion vacancies' 0.5 eV."}}, "run_times": {"this_property": ["Our DFT code, r²SCAN single point (4 atoms, 108 k-points): 7 s on 4 vCPUs (AMD EPYC).", "Our DFT code, HSE06 single point with band energies (4 atoms, 108 k-points, bands at 1 k-point): 25 s on 16 vCPUs (AMD EPYC).", "Our DFT code, r²SCAN single point with band energies (4 atoms, 196 k-points, bands at 4 k-points): 8 s on 4 vCPUs (AMD EPYC).", "Our DFT code, r²SCAN DFPT Γ-point phonons, permittivity and Born charges with their ground state (4 atoms, 108 k-points, 864-point k-mesh for the field's response in a reduced basis, 1,176-point k-mesh for the sum of the electric susceptibility): 3.1 min on 4 vCPUs (Intel Xeon 6975P-C).", "Our DFT code, r²SCAN DFPT Γ-point phonons with their ground state (4 atoms, 392 k-points): 1.7 min on 4 vCPUs (Intel Xeon 6975P-C).", "pydefect, finite-size charge corrections, 15 runs: 2 to 4 s each on 4 vCPUs, summing to 36 s.", "Its runs, timed or not, include those on the perfect crystal, and the semilocal search for the defect's structures."]}}